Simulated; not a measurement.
{"formula": "TlBiTe2", "space_group": "R-3m", "property": "relaxed structure and ground state", "method": {"name": "r²SCAN+D3", "program": "dft", "in_general": "The crystal is relaxed with density functional theory in a plane-wave PAW code, using r²SCAN+D3, with spin. That is r²SCAN, a meta-GGA functional, with the D3(BJ) correction for dispersion forces. DFT starts from a learned potential's guess (PET-MAD or PET-OMat) where that lies near the starting structure, and from the starting structure too where the guess goes far. A few collinear magnetic orders are tried wherever a moment survives, and the relaxation keeps the starting symmetry unless such an order lowers it. All this is at 0 K, for perfectly ordered crystals, without zero-point energy, spin–orbit coupling or a Hubbard U. D3 adds an attraction between pairs of atoms, whose strength goes by their elements and their numbers of neighbours. It is used with Becke–Johnson damping and without its three-body term. D4 has one, but its pair terms differ too, since they depend on charges and have other fitted numbers. In the binding between layers, chains or molecules, that difference outweighed the triples in about half of 38 crystals that we compared. For some elements the pairs' strength can change abruptly with the number of neighbours, which put steps of up to 75 meV per atom in the energies of their measured crystals as we scaled the cells. Such steps turned up with Cr, Mn, Fe, Co, Ni, Ge, Mo, Tc, Ru, Pd, In, Sn, W, Re, Tl and Pb, though seldom with some of them.", "caveats": ["Spin–orbit coupling, which is left out, may narrow or close this gap. In our tests on 266 insulators with bismuth, pooled over methods from PBE and r²SCAN to hybrids and G₀W₀, it took 0.45 eV off the gap in the median, and up to 1.7."]}, "notes": ["The dispersion term of r²SCAN+D3 can change abruptly with an atom's number of neighbours. As we scaled measured crystals' cells, this put steps of up to 6 meV per atom in the energies of some with Tl. We didn't check this crystal or its elements' references for such a step. One could make its cell and energy wrong."], "structure": {"cell": {"a": 4.523, "c": 23.551}, "sites": [["Tl", "3a", 0, 0, 0], ["Bi", "3b", 0, 0, 0.5], ["Te", "6c", 0, 0, 0.2417]], "relaxed_in": "r²SCAN+D3", "starting_structure": "a calculated one from the Materials Project", "before_relaxation": {"space_group": "R-3m", "cell": {"a": 4.553, "c": 23.891}, "sites": [["Tl", "3a", 0, 0, 0], ["Bi", "3b", 0, 0, 0.5], ["Te", "6c", 0, 0, 0.2407]]}}, "values": {"volume_Å3_per_atom": 34.78, "density_g_per_cm3": 7.98, "formation_energy_eV_per_atom": -0.35, "band_gap_eV": 0.59, "least_direct_gap_eV": 0.59, "magnetic_order": "none"}, "measured": ["Measured at an unlisted temperature: a = 4.527 Å and c = 23.118 Å (Hockings and White, Acta Crystallographica 14, 328, 1961; COD 2310403). The relaxed volume is 1.7% larger. Only the cell is compared, since that entry's coordinates are uncertain."], "notes_on_the_results": {"notes": ["Relaxed TlBiTe₂: space group R-3m, 4 atoms in the primitive cell, 34.78 Å³ per atom, 7.98 g/cm³", "Neighbours: Tl has 6 Te at 3.39 Å [TlTe₆ octahedron, angles 84 to 96°]. Bi has 6 Te at 3.15 Å [BiTe₆ octahedron]. Te has 3 Bi at 3.15 Å and 3 Tl at 3.39 Å.", "Formation energy: −0.350 eV per atom, from hcp Tl (space group P6_3/mmc), rhombohedral Bi (space group R-3m) and trigonal Te (space group P3_121).", "Magnetism: no moments survive from a start with parallel spins.", "Band gap (r²SCAN+D3): 0.59 eV, direct, at Γ. Spin–orbit coupling, which is left out, may narrow or close this gap. In our tests on 266 insulators with bismuth, pooled over methods from PBE and r²SCAN to hybrids and G₀W₀, it took 0.45 eV off the gap in the median, and up to 1.7."]}, "run_times": {"this_calculation": ["r²SCAN+D3 single point (4 atoms, 64 k-points, spin-polarised): 11 s on 4 vCPUs (AMD EPYC).", "r²SCAN+D3 relaxation, 2 runs (4 atoms): 13 s (256 k-points, 3 steps) and 19 s (196 k-points, 6 steps) on 4 vCPUs (AMD EPYC).", "r²SCAN+D3 single point with band energies, 3 runs (4 atoms, 196 k-points): from 5 s (bands at 19 k-points) to 14 s (bands at 98 k-points) on 4 vCPUs (AMD EPYC), summing to 24 s.", "s-dftd3, D3 dispersion energies at several volumes (4 atoms): 1 s on 4 vCPUs (Intel Xeon).", "Together these used 4.5 vCPU-minutes."]}}